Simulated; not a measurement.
{"formula": "Cu2ZnSnS4", "space_group": "Pmn2_1", "property": "point defect", "of": {"defect": "N on S's site", "site": ["S", "2a", 0, 0.671, 0.383]}, "method": {"name": "DD-RSH-CAM supercell at one k-point, with the atoms held where r²SCAN left them after a search in PBEsol, and corrected for its size", "program": "VASP 6.6.1, with our DFT code for the band gap and the permittivities, and pydefect 0.10.1 for the correction", "known_error": "Four deep acceptors' levels were 0.4 to 1.2 eV deeper than measured."}, "notes": ["Those differ slightly, which adds to the error of any difference between the runs, and can by itself fail a check.", "Only the nearest neighbours are listed, so longer bonds may be left out.", "The remaining notes are on the crystal's structure and ground state.", "A real form can lie above another if it is made at high pressure or temperature. DFT can also misrank two forms, as r²SCAN puts rutile above anatase, and hcp Co above bcc.", "r²SCAN puts Cu's and Ag's filled d levels too high, so such a compound's gap is typically 0.6 to 1.1 eV too narrow, and can close."], "caution": "Some of these results are doubtful; see the notes after them.", "values": {"host_band_gap_eV": 1.68, "stable_charges": [0, -1], "further_charges_may_be_stable": true, "transition_levels": [{"charges": "0/-1", "above_valence_band_eV": 1.3, "below_conduction_band_eV": 0.38}]}, "structure": {"cell": {"a": 7.607, "b": 6.615, "c": 6.304}, "sites": [["Cu", "4b", 0.2508, 0.1683, 0], ["Zn", "2a", 0, 0.3341, 0.4953], ["Sn", "2a", 0, 0.664, 0.9957], ["S", "2a", 0, 0.3177, 0.867], ["S", "2a", 0, 0.671, 0.383], ["S", "4b", 0.2432, 0.1554, 0.3628]], "relaxed_in": "r²SCAN", "starting_structure": "a calculated one from the Materials Project"}, "ground_state": {"method": "r²SCAN", "program": "our DFT code", "energy_above_hull_meV_per_atom": 10, "magnetic_order": "none"}, "notes_on_the_results": {"notes": ["Charges from +1 to −1 were calculated, in a supercell of 64 atoms whose images lie 11.9 Å apart. There, at one mean-value k-point, away from Γ, VASP relaxed eight defect structures with PBEsol, and then, with r²SCAN, the best at each charge that the defect held. A relaxation stops, often at its first step in the second functional, once it is predicted to gain under 4 meV more in the first or 8 meV in the second, and that gain is counted. One that runs out of steps may have up to 50 meV left. The size correction (after Kumagai and Oba) uses a static permittivity of 9.9 to 11.2 by axis, from our DFT code's perturbation theory with r²SCAN. That functional gives this crystal a direct gap of only 0.39 eV, so the permittivity is a rough one, from a coarse k-mesh that avoids the points of high symmetry. Of three sites it is on the one that is lowest at a charge of −1, by 0.02 and 0.02 eV in PBEsol. Its other charges were started only there, and on another site its levels may differ.", "VASP then ran DD-RSH-CAM on three of the defect's structures and on the perfect cell, with the atoms held. Those are the states that were stable in r²SCAN or might become so, and the hybrid hasn't tested any other charge. The valence-band top is the perfect cell's highest level, moved by r²SCAN's step from its k-point to the true top, and the gap of 1.7 eV is DD-RSH-CAM's by our DFT code. These values leave out spin–orbit coupling, which hardly changes the ground state's gap. DD-RSH-CAM's share of exact exchange falls from 100% at short range to 11% at long range, which is the inverse of the crystal's electronic permittivity, and is half way between at 0.4 Å. In our tests DD-RSH-CAM gives Cu₂O its measured gap, but makes those of CuCl, CuBr and CuI 0.5 to 0.8 eV too wide.", "As the Fermi level rises through the gap, the defect's charge goes from 0 to −1. (0/−1) lies 1.30 eV above the valence-band top and 0.38 eV below the conduction-band bottom. No positive state was found to be stable in the gap (but no starting structure put a second hole into the first one's distortion).", "Counting from the valence-band top, the study from r²SCAN's energies, in HSE06's gap of 1.2 eV, has (0/−1) at 0.47 eV. That puts (0/−1) 0.75 eV below HSE06's conduction-band bottom. That study's energy at a charge of 0 isn't plain r²SCAN's, whose self-interaction tends to spread a carrier. The trapped hole's energy is taken from its orbital, as calculated in the same structure without that carrier.", "At a charge of −1, it has 1 Zn at 1.96 Å, 2 Cu at 1.98 Å and 1 Sn at 2.03 Å, where S had 2 Cu at 2.30 Å, 1 Zn at 2.34 Å and 1 Sn at 2.44 Å. At a charge of 0, with one unpaired electron and 83% of the atoms' spin on one Cu, it has 2 Cu at 1.95 Å, 1 Zn at 1.98 Å and 1 Sn at 2.06 Å, where S had 2 Cu at 2.30 Å, 1 Zn at 2.34 Å and 1 Sn at 2.44 Å.", "At a charge of 0, DD-RSH-CAM leaves a force of 1.2 eV/Å, net of any in the perfect cell, on an atom, so that state might gain up to some tenths of an eV by relaxing. With self-interaction taken out, the study in r²SCAN traps a hole 0.47 eV from the valence-band top, at a charge of 0. Methods can differ by half an eV or more on such a carrier, even on one structure.", "The remaining notes are on the crystal's structure and ground state.", "Another structure of this formula, a measured one (COD 4328658) in space group I-4, lies 8 meV per atom below the crystal."]}, "run_times": {"this_property": ["Our DFT code, r²SCAN DFPT permittivity and Born charges with their ground state (16 atoms, 120 k-points, further k-points of its own for the field's response): 2.2 min on 16 vCPUs (AMD EPYC).", "Our DFT code, RPA@r²SCAN dielectric matrix at one q-point with its ground state (16 atoms, 2 k-points, 1,323 empty bands, 150 eV screening cutoff): 31 s on 16 vCPUs (AMD EPYC).", "Our DFT code, DD-RSH-CAM single point (16 atoms, 54 k-points): 3.6 min on 16 vCPUs (AMD EPYC).", "Our DFT code, r²SCAN single point (16 atoms, 36 k-points): 27 s on 4 vCPUs (Intel Xeon).", "Our DFT code, HSE06 single point (16 atoms, 54 k-points): 2.9 min on 16 vCPUs (AMD EPYC).", "Our DFT code, r²SCAN single point with band energies (16 atoms, 64 k-points, bands at 4 k-points): 48 s on 4 vCPUs (Intel Xeon).", "Our DFT code, r²SCAN DFPT permittivity and Born charges with their ground state (16 atoms, 36 k-points): 5.3 min on 16 vCPUs (AMD EPYC).", "Our DFT code, r²SCAN DFPT Γ-point phonons with their ground state (16 atoms, 36 k-points): 75 min on 16 vCPUs (AMD EPYC).", "pydefect, finite-size charge corrections, 12 runs: 2 to 3 s each on 4 vCPUs, summing to 28 s.", "Its runs, timed or not, include those on the perfect crystal, and the semilocal search for the defect's structures."]}}